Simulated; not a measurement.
{"formula": "CaH3SBr3", "space_group": "Cm", "property": "effective masses", "method": {"name": "r²SCAN+rVV10 without spin–orbit coupling or phonons, as the bare bands' conductivity masses, averaged over each edge's carriers at 300 K", "program": "The DFT code and BoltzTraP2 26.3.1", "known_error": "We have no test on bands as narrow as its holes', whose masses depend strongly on the functional, and whose real carriers often hop as small polarons, while in our tests the electrons' masses of 12 semiconductors were 8% off HSE06's."}, "notes": ["The layers lie in the bc plane.", "A carrier's mass is the harmonic mean over directions.", "The distance to the next band is the least at one k-point, among the states within 0.1 eV of the edge.", "Coordinates of k are in the reciprocal axes of the conventional cell.", "The remaining notes are on the crystal's structure and ground state.", "The gap in r²SCAN+rVV10 is typically 20 to 30% too narrow, by our tests."], "values": {"electron_mass_mₑ": 1.2, "electron_masses_by_direction_mₑ": {"along b": 0.56, "along a": 1.7, "along c": 11}, "electron_mass_within_layers_mₑ": 1.1, "electron_density_of_states_mass_mₑ": 1.7, "effective_density_of_conduction_states_at_300_K_per_cm3": 5.3e+19, "conduction_bottom_at": "zone-boundary point k = (1, 0, 0)", "distance_to_the_next_conduction_band_eV": 0.21, "hole_mass_mₑ": 6.0, "hole_masses_by_direction_mₑ": {"along b": 4.9, "at 2° from a": 5.2, "at 2° from the normal to the ab plane": 9.8}, "hole_mass_within_layers_mₑ": 6.5, "hole_density_of_states_mass_mₑ": 7.7, "effective_density_of_valence_states_at_300_K_per_cm3": 5.4e+20, "valence_top_at": "Γ", "distance_to_the_next_valence_band_eV": 0.0}, "structure": {"cell": {"a": 14.414, "b": 4.317, "c": 11.045, "beta": 90.14}, "sites": [["Ca", "2a", 0, 0, 0], ["Ca", "2a", 0.001, 0, 0.4956], ["H", "2a", 0.2739, 0, 0.6124], ["H", "2a", 0.6861, 0, 0.1343], ["H", "4b", 0.2927, 0.2765, 0.2071], ["H", "4b", 0.308, 0.2234, 0.7605], ["S", "2a", 0.2431, 0, 0.7313], ["S", "2a", 0.7325, 0, 0.2461], ["Br", "2a", 0.0557, 0, 0.2464], ["Br", "2a", 0.3663, 0, 0.0371], ["Br", "2a", 0.3677, 0, 0.448], ["Br", "2a", 0.6263, 0, 0.5513], ["Br", "2a", 0.6297, 0, 0.9536], ["Br", "2a", 0.9429, 0, 0.7499]], "relaxed_in": "r²SCAN+rVV10", "starting_structure": "a calculated one from the Alexandria database"}, "ground_state": {"method": "r²SCAN+rVV10", "program": "dft", "energy_above_hull_meV_per_atom": 10, "magnetic_order": "none"}, "run_times": {"this_property": ["r²SCAN+rVV10 single point with band energies, 6 runs (16 atoms, 24 k-points): from 11 s (bands at 50 k-points) to 23 s (bands at 320 k-points) on 16 vCPUs (Intel Xeon), summing to 1.8 min.", "BoltzTraP2, band interpolation and Boltzmann transport (16 atoms, 8 bands, 611 irreducible k-points): 30 s on 4 vCPUs (Intel Xeon).", "Together these used 31 vCPU-minutes."]}}